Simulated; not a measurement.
{"series": "Loss of NMe3 from MCl2(NMe3) as a neutral molecule, in the gas", "what_changes": "the central atom, M", "about": "These values are gathered from the members' own records, and the series may have further members that aren't given here. A pair of members is compared in the methods that have both. The methods disagree on it if two put it in opposite orders, each by more than any stated margin, and it's otherwise too close to tell if one is within that margin. Signs are counted likewise. A percentage is null where the mean size is within the margin. Agreement between methods doesn't show that they're right.", "quantities": [{"quantity": "the reaction's enthalpy at 298 K, in kJ/mol", "methods_and_checks": ["Single points, in Gaussian bases, on PBE0-D3(BJ) structures, with shared vibrational and spin–orbit terms. CCSD(T) is in a triple-zeta basis, with MP2's correction to quadruple zeta. A member may never have been made. The check that follows covers only the members that are marked as within it. On 25 measured binding enthalpies of neutral ligands (mostly CO on transition metals, and amines and ethers on group 13), ωB97M-V is off by a mean of 13 kJ/mol (12%), and misses the marks that were set beforehand."], "members": [{"member": "CoCl2(NMe3)", "note": "It's within the check.", "ωB97M-V": 119.5, "PBE0-D3(BJ)": 119.6, "r²SCAN-D4": 122.2, "ωB97M(2)": 126.5, "CCSD(T)": 138.4}, {"member": "NiCl2(NMe3)", "note": "It's within the check. The DFT code warned of NiCl2 in CCSD(T) (reference not lowest), so that method's value is less sure.", "ωB97M-V": 133.6, "PBE0-D3(BJ)": 130.5, "r²SCAN-D4": 131.8, "ωB97M(2)": 140.0, "CCSD(T)": 148.5}, {"member": "ZnCl2(NMe3)", "ωB97M-V": 101.1, "PBE0-D3(BJ)": 99.0, "r²SCAN-D4": 102.7, "ωB97M(2)": 107.0, "CCSD(T)": 116.5}, {"member": "SiCl2(NMe3)", "ωB97M-V": 113.5, "PBE0-D3(BJ)": 118.8, "r²SCAN-D4": 116.0, "ωB97M(2)": 117.7, "CCSD(T)": 116.5}, {"member": "GeCl2(NMe3)", "ωB97M-V": 110.5, "PBE0-D3(BJ)": 111.4, "r²SCAN-D4": 112.7, "ωB97M(2)": 115.1, "CCSD(T)": 115.3}, {"member": "SnCl2(NMe3)", "ωB97M-V": 111.4, "PBE0-D3(BJ)": 109.3, "r²SCAN-D4": 110.7, "ωB97M(2)": 114.3, "CCSD(T)": 114.8}], "agreement": {"margin": 4.0, "all methods": {"on_each_member's_sign": {"agree": 6, "disagree": 0}, "on_each_pair's_order": {"agree": 8, "disagree": 0, "too_close_to_tell": 7}}, "PBE0-D3(BJ) against ωB97M-V": {"on_each_member's_sign": {"agree": 6, "disagree": 0}, "on_each_pair's_order": {"agree": 11, "disagree": 0, "too_close_to_tell": 4}, "mean_difference": -0.167, "mean_absolute_difference_as_percent_of_the_mean_size": 2.0, "mean_absolute_difference_in_changes_between_members_as_percent_of_their_mean_size": 27.8}, "r²SCAN-D4 against ωB97M-V": {"on_each_member's_sign": {"agree": 6, "disagree": 0}, "on_each_pair's_order": {"agree": 12, "disagree": 0, "too_close_to_tell": 3}, "mean_difference": 1.08, "mean_absolute_difference_as_percent_of_the_mean_size": 1.7, "mean_absolute_difference_in_changes_between_members_as_percent_of_their_mean_size": 17.1}, "ωB97M(2) against ωB97M-V": {"on_each_member's_sign": {"agree": 6, "disagree": 0}, "on_each_pair's_order": {"agree": 12, "disagree": 0, "too_close_to_tell": 3}, "mean_difference": 5.17, "mean_absolute_difference_as_percent_of_the_mean_size": 4.5, "mean_absolute_difference_in_changes_between_members_as_percent_of_their_mean_size": 14.8}, "CCSD(T) against ωB97M-V": {"on_each_member's_sign": {"agree": 6, "disagree": 0}, "on_each_pair's_order": {"agree": 9, "disagree": 0, "too_close_to_tell": 6}, "mean_difference": 10.1, "mean_absolute_difference_as_percent_of_the_mean_size": 8.8, "mean_absolute_difference_in_changes_between_members_as_percent_of_their_mean_size": 65.6}}}, {"quantity": "the length of the bond that breaks, in Å", "methods_and_checks": ["Relaxed in PBE0-D3(BJ), in the DFT code. On 33 measured gas-phase bond lengths, PBE0-D3(BJ) is off by a mean of 0.009 Å (0.5%), and passes the marks that were set beforehand."], "members": [{"member": "CoCl2(NMe3)", "PBE0-D3(BJ)": 2.076}, {"member": "NiCl2(NMe3)", "PBE0-D3(BJ)": 2.042}, {"member": "ZnCl2(NMe3)", "PBE0-D3(BJ)": 2.111}, {"member": "SiCl2(NMe3)", "PBE0-D3(BJ)": 2.07}, {"member": "GeCl2(NMe3)", "PBE0-D3(BJ)": 2.204}, {"member": "SnCl2(NMe3)", "PBE0-D3(BJ)": 2.4}]}]}